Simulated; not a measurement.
{"formula": "AgAuTe4", "space_group": "P2/c", "property": "the thermal expansion, the Grüneisen parameter, and the volume and bulk modulus when warm", "method": {"name": "quasi-harmonic phonons, starting from the crystal as relaxed in r²SCAN+rVV10", "program": "The DFT code; the learned potential PET-OMAD; the learned potential PET-MAD; the learned potential PET-OMat", "settings": {"functional": "PBEsol", "axes": false}, "run_in": "PBEsol", "by_quantity": ["bulk modulus: PBEsol, Reuss's bound at 300 K, on the crystal relaxed again in that", "Grüneisen parameter: PBEsol, quasi-harmonic to first order, at 300 K, on the crystal relaxed again in that", "heat capacity: PBEsol, quasi-harmonic to first order, at constant pressure, with the electrons' part, if any, at 300 K, on the crystal relaxed again in that", "linear thermal expansion: PBEsol, quasi-harmonic to first order, at 300 K, on the crystal relaxed again in that; a mean over directions", "mean linear thermal expansion: PBEsol, quasi-harmonic to first order, on the crystal relaxed again in that; a mean over directions"], "in_general": "Phonons at a few wavevectors are calculated with the crystal pulled and pushed, after relaxing it in the chosen functional. Grüneisen's relation gives the expansion, at the volume of 0 K. Further anharmonicity and magnetic disorder are left out. For 50 simple crystals at 300 K, PBEsol and r²SCAN were typically 5–10% off measurement, and one time in ten a quarter off (Adachi, 2009; Corruccini and Gniewek, 1961; others). The DFT code gives the forces and stresses. Our own scripts take the compliance and the phonons by finite differences, and sum over the modes. Learned potentials, on structures that they relaxed, usually guide the choice of wavevectors and swelling.", "caveats": ["Learned potentials only chose its wavevectors and screened its stability.", "Here the full approximation takes each frequency as a straight line in the strain. In our test on seven cubic crystals, a fifth to a third of its rise over the first-order value came from that simplification.", "This first-order formula was chosen here over the full quasi-harmonic one because it matched measured expansions better, and this crystal may have been among those compared."]}, "structure": {"cell": {"a": 8.928, "b": 4.51, "c": 10.204, "beta": 124.06}, "sites": [["Ag", "2e", 0, 0.0196, 0.25], ["Au", "2b", 0.5, 0.5, 0], ["Te", "4g", 0.2036, 0.4686, 0.2046], ["Te", "4g", 0.3071, 0.0992, 0.0453]], "relaxed_in": "r²SCAN+rVV10", "starting_structure": "a measured one from the Crystallography Open Database"}, "values": {"mean_linear_thermal_expansion_at_300_K_by_PBEsol_in_10⁻⁶/K": 13.6, "mean_linear_thermal_expansion_from_300_to_1000_K_by_PBEsol_in_10⁻⁶/K": 12.4, "mean_Grüneisen_parameter_at_300_K_by_PBEsol": 0.86, "thermal_pressure_coefficient_at_300_K_by_PBEsol_in_MPa/K": 1.32, "Reuss_bulk_modulus_at_300_K_by_PBEsol_in_GPa": "32.2 (and 32.4 at 0 K without vibrations)", "heat_capacity_at_constant_pressure_at_300_K_by_PBEsol_in_J/(K·mol_of_atoms)": 24.9, "volume_at_300_K_with_vibrations_by_PBEsol_in_Å³_per_atom": "27.16 (and 26.81 without them)", "mean_linear_thermal_expansion_at_300_K_in_the_full_quasi-harmonic_approximation_by_PBEsol_in_10⁻⁶/K": 14.5, "share_of_the_positive_part_of_the_expansion_at_300_K_that_modes_with_a_negative_Grüneisen_parameter_cancel_by_PBEsol_in_%": 11}, "notes_on_the_results": {"notes": ["Thermal expansion, quasi-harmonic to first order, in the DFT code with PBEsol, after relaxing the crystal again in that method, to 26.81 Å³ per atom. The phonons are frozen waves at 6 special wavevectors, in supercells of up to 48 atoms, with the crystal pulled and pushed by up to 0.8%. As a check, a set that samples the zone more coarsely (4 special wavevectors, in supercells of up to 24 atoms) gives a mean coefficient of 14.2 × 10⁻⁶/K and a mean Grüneisen parameter of 0.90. Both sets were chosen by the learned potentials PET-OMAD and PET-MAD, which give 4.1 and 19.7 × 10⁻⁶/K for the mean coefficient, on structures that the potentials relaxed and DFT didn't.", "At 300 K the mean linear coefficient is 13.6 × 10⁻⁶/K. The mean coefficient is 13.4 at 100 K, 13.8 at 200 K, 13.3 at 400 K, 12.9 at 500 K, 12.2 at 700 K, 11.1 at 1000 K and 10.0 at 1300 K, and averages 12.4 from 300 to 1000 K. The modes and the stiffness are kept as at 0 K, so a real crystal's coefficient usually rises further when hot.", "At 300 K the coefficient is the mean Grüneisen parameter, 0.86, times the heat capacity, 1.53 J/(K cm³), over three times the bulk modulus, 32.4 GPa by Reuss's bound, all at the volume that zero-point motion gives at 0 K. The first two multiply to the thermal pressure coefficient, by which the pressure rises at fixed volume: 1.32 MPa/K. The full quasi-harmonic approximation, which lets the crystal soften as it swells, gives 14.5 × 10⁻⁶/K, which is no surer. Here the full approximation takes each frequency as a straight line in the strain. In our test on seven cubic crystals, a fifth to a third of its rise over the first-order value came from that simplification.", "The lowest third of the modes, at 51 cm⁻¹ on average and with 55% of their kinetic energy on Te, have a Grüneisen parameter of 1.79, and add 9.5 × 10⁻⁶/K to the mean coefficient. For the middle third (93 cm⁻¹, 74% on Te) those are 1.11 and 5.8, and for the highest (144 cm⁻¹, 72% on Te) −0.11 and −0.6. In the coarser set of wavevectors the parameters differ from these by up to 0.09, and the frequencies by up to 1%. The electrons add −1.1 × 10⁻⁶/K to the mean coefficient. Modes with a negative Grüneisen parameter cancel 11% of what the rest adds. In the coarser set that share is 11%.", "Zero-point motion changes the static crystal's volume by +0.20%, and warming to 300 K by a further +1.10%, which makes 27.16 Å³ per atom. That takes the bulk modulus from the static crystal's 32.4 GPa to 32.2. The heat capacity at 300 K is 24.6 J/(K·mol of atoms) at constant volume, and 24.9 at constant pressure. Of each, 0.2 is the electrons'.", "The calculated modes' frequencies follow, in cm⁻¹ at the volume of 0 K, with each one's Grüneisen parameter under an even pressure in brackets. At q = (0, 0, 1/4), which stands for 12.5% of the zone: 15 (1.06), 17 (0.68), 31 (1.17), 41 (0.59), 45 (0.71), 51 (1.60), 52 (0.93), 56 (1.52), 58 (2.60), 60 (2.44), 62 (1.42), 64 (1.20), 67 (2.52), 71 (0.84), 74 (1.37), 74 (3.21), 87 (−1.42), 95 (0.99), 100 (−0.49), 100 (1.27), 102 (1.05), 103 (1.38), 104 (2.04), 112 (−0.14), 117 (−0.51), 118 (−1.33), 124 (−1.36), 127 (−0.21), 127 (0.07), 139 (0.16), 151 (0.09), 152 (0.24), 163 (0.49), 2 × 165 (0.03), 165 (0.44). At q = (1/2, 0, −1/4), which stands for 12.5% of the zone: 33 (2.69), 35 (1.89), 39 (1.18), 41 (1.42), 41 (1.65), 45 (1.71), 46 (0.13), 49 (−0.05), 54 (2.29), 62 (2.35), 63 (2.27), 66 (1.35), 67 (1.33), 70 (2.87), 77 (1.91), 79 (2.69), 94 (1.04), 98 (1.85), 100 (0.46), 101 (0.17), 101 (0.93), 106 (1.79), 109 (−0.41), 110 (0.34), 116 (−0.79), 121 (−1.45), 124 (−0.80), 129 (−0.22), 133 (0.18), 137 (−0.11), 150 (0.26), 152 (0.15), 163 (0.67), 164 (0.16), 165 (−0.15), 167 (0.32). At q = (0, 1/4, 1/4), which stands for 25.0% of the zone: 33 (3.03), 37 (3.34), 42 (2.05), 46 (1.74), 47 (2.04), 52 (1.53), 53 (1.17), 57 (1.85), 59 (2.76), 61 (1.87), 63 (1.67), 66 (1.86), 68 (2.26), 72 (2.23), 76 (2.16), 77 (2.05), 98 (−0.15), 98 (0.80), 99 (1.33), 102 (1.54), 104 (1.45), 105 (1.80), 108 (−0.25), 110 (0.38), 119 (−1.08), 121 (−1.25), 128 (0.02), 130 (−0.37), 131 (−0.24), 134 (−0.56), 151 (0.22), 153 (0.10), 162 (0.39), 163 (0.13), 166 (0.18), 167 (0.31). At q = (1/2, 1/4, −1/4), which stands for 25.0% of the zone: 30 (1.02), 36 (0.49), 39 (1.81), 44 (1.22), 47 (0.88), 53 (2.02), 57 (2.25), 58 (0.68), 59 (2.99), 63 (2.91), 64 (1.59), 66 (3.17), 69 (1.88), 70 (2.56), 73 (1.64), 75 (1.58), 97 (0.34), 98 (−1.20), 100 (0.14), 101 (1.77), 102 (1.45), 104 (0.74), 106 (0.50), 107 (0.06), 117 (−0.30), 122 (−0.54), 128 (−0.37), 131 (−0.44), 131 (−0.45), 133 (−0.29), 152 (0.25), 153 (0.14), 162 (0.35), 164 (0.42), 165 (−0.01), 167 (0.12). At q = (0, 1/2, 1/4), which stands for 12.5% of the zone: 41 (1.52), 44 (0.68), 45 (1.91), 49 (0.42), 53 (3.18), 56 (3.63), 58 (1.39), 59 (1.37), 61 (2.30), 61 (2.34), 62 (2.00), 68 (2.02), 70 (2.53), 73 (0.74), 73 (1.86), 78 (1.66), 98 (−0.68), 98 (0.54), 102 (0.84), 102 (0.36), 104 (1.37), 106 (1.92), 107 (−0.89), 108 (−0.56), 111 (0.88), 120 (−0.24), 130 (−0.10), 133 (−0.28), 137 (−0.11), 140 (−0.48), 153 (0.27), 154 (0.24), 162 (0.24), 162 (0.41), 167 (0.13), 167 (0.25). At q = (1/2, 1/2, −1/4), which stands for 12.5% of the zone: 42 (2.09), 46 (2.26), 47 (0.74), 47 (2.50), 52 (2.94), 56 (1.47), 57 (1.08), 57 (1.90), 60 (0.74), 62 (2.80), 63 (2.63), 67 (2.25), 70 (2.85), 73 (1.52), 76 (1.26), 79 (2.53), 96 (−0.16), 100 (−0.99), 101 (0.39), 102 (2.30), 105 (1.15), 107 (−0.28), 107 (0.64), 108 (1.64), 121 (−0.43), 123 (−0.33), 127 (0.23), 129 (−0.58), 137 (−0.30), 138 (−0.33), 151 (0.24), 153 (0.08), 161 (0.30), 163 (0.29), 165 (0.27), 168 (0.15). Here q is in the reciprocal axes of the conventional cell.", "In DFT the crystal is stable at the wavevectors that were calculated, near the volume that zero-point motion gives it, and hasn't been tested elsewhere. The electrons are smeared by 0.25 eV, which can hide an instability that comes from states near the Fermi level. The crystal is stable throughout the zone in the learned potentials PET-OMAD, PET-MAD and PET-OMat, on structures that the potentials relaxed and DFT didn't. Left out are defects, melting and other changes of phase, and any anharmonicity beyond the modes' shift with strain."]}, "run_times": {"this_calculation": ["PBEsol single point, 27 runs (12 atoms): from 6 s (32 k-points) to 36 s (180 k-points) on 4 vCPUs (AMD EPYC), summing to 13 min.", "PBEsol single point, 229 runs: from 10 s (12 atoms, 300 k-points) to 2.9 min (48 atoms, 30 k-points, 525 eV cutoff) on 16 vCPUs, summing to 3.2 h.", "PBEsol relaxation (12 atoms, 120 k-points, 8 steps): 14 s on 16 vCPUs (AMD EPYC).", "The learned potential PET-OMAD, relaxation, and quasi-harmonic phonons in supercells (12-atom unit cell): 68 s on 4 vCPUs (AMD EPYC).", "The learned potential PET-MAD, relaxation, and quasi-harmonic phonons in supercells (12-atom unit cell): 80 s on 4 vCPUs (AMD EPYC).", "The learned potential PET-OMat, relaxation, and quasi-harmonic phonons in supercells (12-atom unit cell): 68 s on 4 vCPUs (AMD EPYC).", "Together these used 53 vCPU-hours."]}}